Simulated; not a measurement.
{"formula": "AlP", "space_group": "F-43m", "property": "sound speeds, the Debye temperature, and rough estimates of the thermal conductivity", "method": {"name": "Christoffel's equation for sound, starting from the crystal as relaxed in BEEF-vdW", "program": "VASP 6.6.1", "run_in": "BEEF-vdW", "by_quantity": ["Debye temperature, longitudinal speed of sound, transverse speed of sound: BEEF-vdW, from the elastic constants"], "in_general": "The elastic constants, from strained cells in the ground state's own method, give the speeds and the Debye temperature. Cahill's model gives the conductivity of a glass, and Slack's formula a rough one for the crystal, with no scattering calculated and the anharmonicity guessed from Poisson's ratio. In our test on 51 measured crystals, with r²SCAN's elastic constants, Slack's was typically off by a factor of 2.6, either way. The ground state's own program gives the stresses. Our own scripts fit the elastic constants to them, and apply the published formulas."}, "structure": {"cell": {"a": 5.505}, "sites": [["Al", "4a", 0, 0, 0], ["P", "4c", 0.25, 0.25, 0.25]], "relaxed_in": "BEEF-vdW", "starting_structure": "a measured one from the Crystallography Open Database"}, "values": {"longitudinal_sound_speed_of_a_polycrystal_in_km/s": 8.04, "shear_sound_speed_of_a_polycrystal_in_km/s": 4.61, "Debye_mean_of_the_sound_speeds_in_km/s": 5.08, "highest_sound_speed_in_any_direction_in_km/s": 8.54, "lowest_sound_speed_in_any_direction_in_km/s": 3.81, "acoustic_impedance_of_a_polycrystal_in_MRayl": 18.5, "Debye_temperature_from_the_elastic_constants_in_K": 550, "least_lattice_thermal_conductivity_at_300_K_by_Cahill's_model_in_W/(m_K)": 1.04, "lattice_thermal_conductivity_at_300_K_by_Slack's_formula_in_W/(m_K)": 38.2}, "notes_on_the_results": {"notes": ["Sound, from the elastic constants by VASP's BEEF-vdW: in a polycrystal 8.04 km/s lengthwise and 4.61 in shear, from a bulk modulus of 83.7 GPa, a shear modulus of 49.1 GPa and a density of 2.31 g/cm³. Its acoustic impedance is 18.5 MRayl.", "The three waves' speeds in km/s are 7.46, 5.24 and 5.24 along a. Over all directions they range from 3.81 to 8.54.", "Debye temperature: 550 K, from a mean speed of 5.08 km/s, which is over the single crystal's directions and weights the slowest waves most.", "Cahill's model gives 1.04 W/(m K) at 300 K for the conductivity that its lattice would have as a glass, which is roughly the least that it could have.", "Slack's formula gives 38 W/(m K) at 300 K, for 2 atoms in the primitive cell and a Grüneisen parameter of 1.52, which is only guessed from Poisson's ratio, 0.25. No scattering of phonons was calculated."]}, "run_times": {"this_calculation": ["The learned potential PET-OMat, finite-difference Hessian to precondition DFT's relaxation, 2 runs (2 atoms): 7 to 9 s each on 4 vCPUs (AMD EPYC).", "VASP, BEEF-vdW relaxation in a fixed cell for the elastic constants, 2 runs (2 atoms, 432 k-points, 2 steps): 28 to 29 s each on 16 vCPUs (AMD EPYC).", "Together these used 16 vCPU-minutes."]}}